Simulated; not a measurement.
{"formula": "Cu2Br13", "space_group": "P-1", "property": "band gap", "method": {"name": "HSE06, without phonons or spin–orbit coupling", "program": "dft", "known_error": "We have no test on such magnets, and in our tests on 44 magnetic insulators of 3d metals HSE06 missed the measured gap by 0.7 eV on average."}, "notes": ["Whether the gap is direct is judged in the zone of the magnetic cell, which is twice as large as the crystal's primitive cell and folds its bands.", "HSE06 can hold up moments and open a false gap in a compound of more than divalent copper that is really a metal.", "The remaining notes are on the crystal's structure and ground state.", "r²SCAN+rVV10 can choose the wrong magnetic order, or give one to a crystal that really has none."], "caution": "The crystal's structure or ground state is in some doubt; see the notes after the results.", "values": {"band_gap_eV": 0.47, "gap_type": "indirect, but nearly direct", "least_direct_gap_eV": 0.5, "sizes_of_the_largest_moments_within_atomic_spheres_μB": {"Cu": 0.3}}, "structure": {"cell": {"a": 8.097, "b": 7.576, "c": 7.872, "alpha": 100.2, "beta": 94.54, "gamma": 103.5}, "sites": [["Cu", "2i", 0.3237, 0.951, 0.3566], ["Br", "1a", 0, 0, 0], ["Br", "2i", 0.113, 0.113, 0.3229], ["Br", "2i", 0.1109, 0.4567, 0.7198], ["Br", "2i", 0.1933, 0.6256, 0.2483], ["Br", "2i", 0.4465, 0.5656, 0.6921], ["Br", "2i", 0.3877, 0.0375, 0.6853], ["Br", "2i", 0.5349, 0.7501, -0.0147]], "relaxed_in": "r²SCAN+rVV10", "starting_structure": "a calculated one from the Alexandria database"}, "ground_state": {"method": "r²SCAN+rVV10", "program": "dft", "energy_above_hull_meV_per_atom": 71, "band_gap_eV": 0.13, "magnetic_order": "antiferromagnetic", "kind_of_order_is_decided_in_this_method": false}, "notes_on_the_results": {"notes": ["The remaining notes are on the crystal's structure and ground state.", "The crystal's relaxation moved far from the starting structure.", "The magnetic order is undecided, since the lowest states are too close to rank with confidence."]}, "run_times": {"this_property": ["HSE06 single point with band energies, 2 runs (30 atoms, 9 k-points, spin-polarised): 96 s (bands at 7 k-points) and 2.0 min (bands at 9 k-points) on 32 vCPUs (Intel Xeon).", "PBEsol+U single point (30 atoms, 4 k-points, spin-polarised): 22 s on 4 vCPUs (Intel Xeon).", "HSE06 single point (30 atoms, 9 k-points, spin-polarised): 23 s on 32 vCPUs (AMD EPYC).", "Together these used 2.1 vCPU-hours."]}}